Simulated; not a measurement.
{"series": "The resistance of the Σ27 (552)[1-10] symmetric tilt boundary in cubic conductors", "what_changes": "the conductor, and with it any crystal structure and the boundary's lowest form, such as which element lies on its plane", "about": "These values are gathered from the members' own records, and the series may have further members that aren't given here. A pair of members is compared in the methods that have both. The methods disagree on it if two put it in opposite orders, each by more than any stated margin, and it's otherwise too close to tell if one is within that margin. Signs are counted likewise. A percentage is null where the mean size is within the margin. Agreement between methods doesn't show that they're right.", "quantities": [{"quantity": "the specific resistance at 300 K, in fΩ m²", "methods_and_checks": [{"for": ["Cu (fcc)", "Al (fcc)", "Mo (bcc)", "Nb (bcc)", "Rh (fcc)"], "about": "Landauer transmission from plane-wave DFT, in r²SCAN, PBEsol and LAK (the meta-GGA of Lebeda, Aschebrock and Kümmel), across one flat, ordered boundary that r²SCAN relaxed from potentials' proposals. The resistance leaves out the perfect crystals' ballistic one. This method missed its lab check. As a share of what measured polycrystals show for each boundary crossed, which is itself uncertain by up to twofold, the median resistance of clean coincidence boundaries was about 90% in Al, 20% in Cu and 20% in Ni. Against less certain measurements it was about 50% in Au and 80% in Mo. Aluminium's coherent twin resisted 9 times as much as in its one measurement, in each of two programs. Earlier studies by this method missed too, as real boundaries in bulk metals resisted more than the calculated ones."}, {"for": ["CoAl (CsCl type)"], "about": "The resistance leaves out the perfect crystals' ballistic one. We found no usable measurement of the resistance of a boundary or fault in such a compound. On elemental metals' clean boundaries this method missed its lab check, as in earlier studies, since real polycrystals resisted up to several times as much."}, {"for": ["Ir (fcc)", "Ta (bcc)", "W (bcc)"], "about": "Landauer transmission from plane-wave DFT, in r²SCAN, PBEsol, LAK (the meta-GGA of Lebeda, Aschebrock and Kümmel) and PBEsol+SOC (with spin–orbit coupling), across one flat, ordered boundary that r²SCAN relaxed from potentials' proposals. The resistance leaves out the perfect crystals' ballistic one. This method missed its lab check. As a share of what measured polycrystals show for each boundary crossed, which is itself uncertain by up to twofold, the median resistance of clean coincidence boundaries was about 90% in Al, 20% in Cu and 20% in Ni. Against less certain measurements it was about 50% in Au and 80% in Mo. Aluminium's coherent twin resisted 9 times as much as in its one measurement, in each of two programs. Earlier studies by this method missed too, as real boundaries in bulk metals resisted more than the calculated ones."}, {"for": ["IrAl (CsCl type)"], "about": "Landauer transmission from plane-wave DFT, in r²SCAN, PBEsol, LAK (the meta-GGA of Lebeda, Aschebrock and Kümmel) and PBEsol+SOC (with spin–orbit coupling), across one flat, ordered boundary that r²SCAN relaxed from potentials' proposals. The resistance leaves out the perfect crystals' ballistic one. We found no usable measurement of the resistance of a boundary or fault in such a compound. On elemental metals' clean boundaries this method missed its lab check, as in earlier studies, since real polycrystals resisted up to several times as much."}, {"for": ["NiAl (CsCl type)", "RhAl (CsCl type)"], "about": "Landauer transmission from plane-wave DFT, in r²SCAN, PBEsol and LAK (the meta-GGA of Lebeda, Aschebrock and Kümmel), across one flat, ordered boundary that r²SCAN relaxed from potentials' proposals. The resistance leaves out the perfect crystals' ballistic one. We found no usable measurement of the resistance of a boundary or fault in such a compound. On elemental metals' clean boundaries this method missed its lab check, as in earlier studies, since real polycrystals resisted up to several times as much."}, {"for": ["RuAl (CsCl type)"], "about": "Landauer transmission from plane-wave DFT, in r²SCAN, PBEsol and LDA, across one flat, ordered boundary that r²SCAN relaxed from potentials' proposals. The resistance leaves out the perfect crystals' ballistic one. We found no usable measurement of the resistance of a boundary or fault in such a compound. On elemental metals' clean boundaries this method missed its lab check, as in earlier studies, since real polycrystals resisted up to several times as much."}, {"for": ["V (bcc)"], "about": "The resistance leaves out the perfect crystals' ballistic one. This method missed its lab check. As a share of what measured polycrystals show for each boundary crossed, which is itself uncertain by up to twofold, the median resistance of clean coincidence boundaries was about 90% in Al, 20% in Cu and 20% in Ni. Against less certain measurements it was about 50% in Au and 80% in Mo. Aluminium's coherent twin resisted 9 times as much as in its one measurement, in each of two programs. Earlier studies by this method missed too, as real boundaries in bulk metals resisted more than the calculated ones."}], "members": [{"member": "Cu (fcc)", "r²SCAN": 0.241, "PBEsol": 0.238, "LAK": 0.248}, {"member": "Al (fcc)", "r²SCAN": 0.442, "PBEsol": 0.383, "LAK": 0.455}, {"member": "CoAl (CsCl type)"}, {"member": "Ir (fcc)", "r²SCAN": 0.645, "PBEsol": 0.622, "LAK": 0.686, "PBEsol+SOC": 0.689}, {"member": "IrAl (CsCl type)", "note": "Few or none of the search's random starts led straight to this form, so a lower one may well exist. In r²SCAN, PBEsol, LAK and PBEsol+SOC: a crystal's potential in the slab strays from its bulk's by over 0.15 eV somewhere, so the slab may be too short. In the transmission's longer slab r²SCAN leaves a force of 0.18 eV/Å on a relaxed atom.", "r²SCAN": 13.2, "PBEsol": 11.1, "LAK": 18.2, "PBEsol+SOC": 11.5}, {"member": "Mo (bcc)", "r²SCAN": 0.721, "PBEsol": 0.686, "LAK": 0.763}, {"member": "Nb (bcc)", "note": "In the transmission's longer slab r²SCAN leaves a force of 0.11 eV/Å on a relaxed atom.", "r²SCAN": 0.643, "PBEsol": 0.619, "LAK": 0.67}, {"member": "NiAl (CsCl type)", "r²SCAN": 1.01, "PBEsol": 0.97, "LAK": 1.07}, {"member": "Rh (fcc)", "r²SCAN": 0.437, "PBEsol": 0.44, "LAK": 0.427}, {"member": "RhAl (CsCl type)", "r²SCAN": 3.46, "PBEsol": 3.37, "LAK": 3.68}, {"member": "RuAl (CsCl type)", "note": "In PBEsol and LDA: the program warned of lost moment.", "r²SCAN": 1.37, "PBEsol": 1.26, "LDA": 1.25}, {"member": "Ta (bcc)", "note": "The bicrystal in which it was searched was distorted even in its grains' middles, so thicker grains may have another form.", "r²SCAN": 0.875, "PBEsol": 0.804, "LAK": 0.996, "PBEsol+SOC": 0.817}, {"member": "V (bcc)"}, {"member": "W (bcc)", "r²SCAN": 1.77, "PBEsol": 1.57, "LAK": 2.24, "PBEsol+SOC": 1.79}]}]}